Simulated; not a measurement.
{"formula": "La3Ag2Sn", "space_group": "Cmmm", "property": "barrier to an atom's migration", "of": {"atom": "La", "mechanism": "interstitial", "path": "the easiest"}, "method": {"name": "r²SCAN in a supercell, on paths from nudged elastic bands in the learned potential PET-OMat", "program": "The DFT code, with UPET 0.3.1 and ASE 3.30 for the paths", "known_error": ""}, "notes": ["The barrier is the least energy, above the lowest form of one isolated interstitial, at which the hops that were found join into an endless path. The energy to make the interstitial, its binding to other defects, and zero-point motion are left out.", "The supercell has 54 atoms and repeats every 11.3 Å, with the crystal's lattice held. The interstitial is neutral, since the crystal is a metal.", "The potential's own figures and the hops' lengths come from structures that the learned potential PET-OMat relaxed and DFT didn't. The potential was trained on PBE.", "The limiting hop is that of DFT's path, and needn't be the one that sets the potential's own barrier.", "Within one search, any second potential only recalculates the energies, with no atom moved, and its figures aren't given here.", "An element's sites are numbered in the order in which the structure lists them.", "The search follows a limited number of forms and hops, and can miss a lower path.", "Fixed settings of the search for hops, unless a run says otherwise: BFGS relaxes the defect's forms to 0.015 eV/Å or for 150 steps, whichever comes first. Each hop is first relaxed halfway along, in up to 5 of the roomiest ways past the atoms in between. Only hops that may bear on a barrier, and a few more, get a band, by one of those ways. Another way gets one only if its middle lies below that band's top, so a lower way can be missed. A band starts with 5 to 9 images between its ends, and has springs of 1 eV/Å² and the improved tangent. FIRE moves it to 0.3 eV/Å or for 25 steps, and then, with its top image climbing and looser limits for the others, to 0.04 eV/Å or for 80 steps. A band that passes a resting place is split there. A top image that hasn't settled is then moved on its own, by BFGS. A hop is given up if its ends relax to other places, if over 0.12 eV/Å is left on its top image, or if an atom jumps over 2.2 Å between images. In a larger cell BFGS relaxes each form and saddle to 0.01 eV/Å or for 110 steps, with a saddle kept from moving along its unstable mode, or along its band if none is found. It counts as lost there if its fastest atom's distance to one of its 4 nearest neighbours changes by over 0.3 Å. Any band still running 120 minutes into the search is stopped, and so is any relaxation at 180 minutes.", "Fixed settings of the denser bands in PET-OMat: up to 12 hops that still have no saddle, and may decide the easiest path or the barrier that was asked for, get such bands from two starts, and keep the lower. Those have 7 to 35 images between their ends, whatever number the run has set, and springs of 5 eV/Å². FIRE moves them whole for up to 250 steps, and only then do their top images climb, by BFGS. They are given up 220 minutes into the search, and in this potential the search's other two limits on time are 180 minutes longer than usual.", "Fixed settings of DFT's correction of a hop: it takes up to 10 quasi-Newton steps, which start from the potential's force constants and move no atom over 0.2 Å. They end once the next is predicted to change the energy by under 0.02 eV, or 0.06 after the last that is allowed, and that change is added. A saddle whose first forces reach 0.15 eV/Å (rms) is also tested by a step off it, if any step is left.", "The values leave out spin–orbit coupling."], "caution": "Some of these results are doubtful; see the notes after them.", "values": {"barrier_eV": 0.58, "path_crosses_the_crystal": "along a", "hops_calculated_in_DFT": [{"between": "form A and form B", "length_Å": 2.85, "saddle_above_the_lowest_form_eV": 0.58}, {"between": "form B and form B", "length_Å": 2.9, "saddle_above_the_lowest_form_eV": 0.6}, {"between": "form D and form D", "atoms_move_by_Å": [2.72, 1.36, 1.36], "saddle_above_the_lowest_form_eV": 0.61}, {"between": "form B and form D", "atoms_move_by_Å": [2.76, 1.36], "saddle_above_the_lowest_form_eV": 0.61}, {"between": "form B and form D", "atoms_move_by_Å": [1.36, 0.88], "saddle_above_the_lowest_form_eV": 0.62}], "energy_above_the_lowest_form_eV": {"the form that turned up along a path": 0.0, "form A": 0.17, "form B": 0.58, "form D": 0.61}, "by_the_learned_potential_alone": {"barrier_without_size_correction_eV": null, "energies_along_the_limiting_hop_without_size_correction_eV": [0.05, 0.37, 0.46, 0.48, 0.31, 0.21, 0.26, 0.26, 0.12, 0.0, 0.37, 0.39, 0.4, 0.36, 0.29], "limiting_hop_bows_by_Å": 0.8}}, "structure": {"cell": {"a": 5.294, "b": 15.944, "c": 4.119}, "sites": [["La", "2a", 0, 0, 0], ["La", "4i", 0, 0.333, 0], ["Ag", "4j", 0, 0.1713, 0.5], ["Sn", "2c", 0.5, 0, 0.5]], "relaxed_in": "r²SCAN", "starting_structure": "a calculated one from the Alexandria database"}, "ground_state": {"method": "r²SCAN", "program": "dft", "energy_above_hull_meV_per_atom": 72, "magnetic_order": "ferromagnetic", "kind_of_order_is_decided_in_this_method": false}, "notes_on_the_results": {"notes": ["As the potential relaxes it in this supercell, without DFT, the interstitial can rest in several forms. The lowest turned up only along one of the paths, and is at (0.09, 0.17, 0.50), with 2 Ag at 3.26 to 3.31 Å, 1 Sn at 3.27 Å and 8 La at 3.39 to 3.80 Å (2 atoms of Ag have moved up to 3.8 Å). Form A, which is 0.05 eV higher, is at (0.00, 0.13, 0.50), with 4 La at 3.00 to 3.49 Å, 1 Ag at 3.13 Å and 2 Sn at 3.28 to 3.35 Å (1 atom of Ag has moved 2.6 Å). Form B, which is 0.27 eV higher, is at (0.00, 0.29, 0.50), with 3 Ag at 2.91 to 3.05 Å, 2 La at 3.00 Å and 1 Sn at 3.17 Å (1 atom of Ag has moved 1.0 Å). Form C, which is 0.37 eV higher, is a pair of La atoms 2.97 Å apart, in place of one on a site of La1. Form D, which is 0.43 eV higher, is a pair of La atoms 2.97 Å apart, in place of one on a site of La2.", "The path passes a resting place that DFT didn't calculate, and that the potential, on a structure that it alone relaxed, puts within 0.21 eV of the lowest form. If DFT had it lower than that form, the barrier would be higher by the difference. The limiting hop runs uphill nearly all the way, so the barrier is the interstitial's own energy at its upper end, from which it has next to no barrier against falling back.", "The barrier isn't corrected for the strain between the defect and its periodic copies, which is often worth 0.1 eV. The potential's correction, from a cell of 324 atoms (20.2 Å), wasn't applied, since the potential misses r²SCAN's energy for a form or saddle here by over 0.2 eV. The potential's own barrier is about the same in both cells, at 0.42 and 0.47 eV.", "Where the potential has the limiting hop's saddle, the moving La has 4 La at 3.03 to 3.53 Å, 2 Ag at 3.16 to 3.34 Å and 1 Sn at 3.29 Å (of the other atoms the nearest is La, at 3.61 Å). If its nearest La at the saddle had stayed where they are in the perfect crystal, they would be 2.82 to 3.37 Å away. In the potential, and before any correction for the cell's size, the limiting hop has a resting place on the way, 0.48 eV below the saddle.", "The supercell's net moment is 4.9 μB with the interstitial at rest, and 3.4 at the saddle. Each was started from one pattern of spins, and other states of the spins or orbitals, which weren't searched, could shift the barrier.", "On the potential's interstitial and saddle, r²SCAN found forces of 0.07 eV/Å (rms). Relaxing them in r²SCAN moved atoms by up to 0.08 Å. That took 1 step for the interstitial and 1 step for the saddle.", "Of 17 candidate hops, the potential has a finished band for 14. The search dropped 2 of the 17 beforehand, for lying over about 5 eV halfway or for sliding to another resting place. With no correction for the cell's size, it has the limiting hop's top at 0.48 eV. The lowest hops that this calculation left to the potential are one from form D to form D, in which the interstitial only turns in place, 2 atoms moving by 1.01 and 1.01 Å, with its top at 0.44 eV; one from form A to form C, in which 2 atoms move together, by 2.15 and 1.48 Å, at 0.85 eV; one from form C to form B, in which 3 atoms move together, by 2.89, 2.19 and 1.49 Å, at 0.87 eV. Those with no finished band include one from form A to form D, in which 2 atoms move, by 3.07 and 1.36 Å, whose roughly relaxed middle lies at 0.71 eV.", "Joining hops into one network in all three directions takes 0.89 eV, by a calculation that rests partly on structures which only the potential relaxed.", "The potential's own barrier has no value, since the interstitial's forms shift against each other by 0.30 eV between supercells of 54 and 324 atoms. Taken as they stand, its energies give 0.42 eV in this supercell. PET-OMat takes no spins as input, and learned mostly from parallel ones.", "The remaining notes are on the crystal's structure and ground state.", "The magnetic order is undecided, since the lowest states are too close to rank with confidence. DFT often gives a metal weak moments that the real one lacks, so this one's may not be real."]}, "run_times": {"this_property": ["The learned potential PET-OMat, relaxations and nudged elastic bands for an interstitial's hops, then single points of the smaller cell in MACE-MPA-0 (55 atoms, at least 14 paths, minima and saddles relaxed again with 325 atoms): 32 min on 16 vCPUs (AMD EPYC).", "The learned potential PET-OMat, finite-difference Hessian to precondition DFT's steps, 9 runs (55 atoms): 22 to 37 s each on 4 vCPUs (AMD EPYC), summing to 4.7 min.", "r²SCAN single point, 23 runs (55 atoms, 32 k-points, spin-polarised): 3.0 to 56 min each on 16 vCPUs, summing to 6.2 h.", "Together these used 108 vCPU-hours."]}}